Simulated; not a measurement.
{"formula": "Ba3LaSe4", "space_group": "Cmmm", "property": "optical response and colour of a metal", "method": {"name": "r²SCAN+rVV10", "program": "dft", "known_error": "In our tests on 21 metals, its reflectance near 633 nm missed the measured one by 4 percentage points in the median, but by 19 to 28 in copper, TiN and AuAl₂, and in an earlier test by 38 in VN."}, "notes": ["The spectrum is that of independent particles, without local fields or spin–orbit coupling. The free electrons' damping isn't calculated, but taken as 0.1 eV. The transitions between bands are smeared by 0.1 eV, and their lifetimes, which would smooth peaks and dips, are left out.", "A reflectance is a flat surface's at normal incidence, and the colour is that of its mirror reflection in daylight. They and ε are means over polarisations. The film is free-standing and has that mean ε, and the sunlight is AM1.5G. The sphere is far smaller than the wavelength, and a value for a range is a mean over photon energy.", "r²SCAN+rVV10 misplaces the f levels of La, so the transitions from or to them are unreliable.", "The lowest plasmon is taken as the first energy at which ε₁ rises through zero with an ε₂ under 2, or under 5 if that zero is sharp. The strongest peak of energy loss can lie far higher."], "values": {"unscreened_plasma_energy_of_free_electrons_eV": 2.92, "least_unscreened_plasma_energy_over_polarisations_eV": 2.78, "polarisation_of_plasmon_and_onset": "none, as they are those of the mean ε", "lowest_plasmon_eV": 1.21, "interband_onset_eV": 0.57, "width_of_clear_window_above_plasmon_eV": 0.03, "reflectance_percent": {"450 nm": 16, "550 nm": 11, "633 nm": 8, "650 nm": 7}, "permittivity_at_633_nm": {"ε1": 3.1, "ε2": 0.42}, "interband_ε2": {"0.5 eV": 0.34, "0.75 eV": 1.2, "1 eV": 0.46, "1.25 eV": 1.0, "1.5 eV": 1.0, "2 eV": 0.29, "3 eV": 0.4, "5 eV": 5.4}, "colour_CIELAB": {"L*": 39, "a*": -2, "b*": -13, "C*": 13}, "sunlight_absorbed_by_an_opaque_piece_percent": 76, "daylight_through_a_10_nm_film_percent": 95, "width_of_hyperbolic_range_eV": 0.0, "absorption_of_a_small_sphere_in_water_um2_per_um3": {"400 to 700 nm": 1.2, "700 to 1350 nm": 18}, "mean_interband_ε2_from_800_to_2500_nm": 0.94}, "structure": {"cell": {"a": 9.162, "b": 12.898, "c": 4.54}, "sites": [["Ba", "2a", 0, 0, 0], ["Ba", "4f", 0.25, 0.25, 0.5], ["La", "2b", 0.5, 0, 0], ["Se", "4h", 0.2671, 0, 0.5], ["Se", "4i", 0, 0.2605, 0]], "relaxed_in": "r²SCAN+rVV10", "starting_structure": "a calculated one from the Alexandria database"}, "ground_state": {"method": "r²SCAN+rVV10", "program": "dft", "energy_above_hull_meV_per_atom": 32, "magnetic_order": "none"}, "notes_on_the_results": {"notes": ["The free electrons' plasma energy is 2.92 eV (3.0 along a, 2.8 along b and 3.0 along c). With the transitions between bands, the lowest plasmon lies at 1.21 eV, where the mean ε₁ rises through zero and ε₂, with the free electrons' part, is 1.4. By axis, the lowest plasmons are: 1.26 eV along a, 1.20 eV along b and 1.18 eV along c.", "Up to 8 eV, the mean ε₂ of the transitions between bands has local peaks of 1.7 at 0.7 eV, 1.3 at 1.4 eV and 7.6 at 6.0 eV. It first reaches 1 at 0.57 eV. It stays under 1 from the plasmon up to 1.24 eV, which is a clear window of 0.03 eV, less than the transitions are smeared by.", "Between 0.5 and 5 eV, a small sphere of it in water absorbs with its most prominent peak at 0.98 eV, where its cross-section for each volume is 79 μm² per μm³ and ε is −3.6 + 1.2i for the polarisation that absorbs most. The sphere's plasmon needs ε₁ near −3.5 and a small ε₂.", "From 7.07 eV to 7.47 eV, ε₁ is negative for one polarisation and positive for another, and that is the widest of several such stretches. But to count as hyperbolic it has to be larger in size than ε₂ in both, and no such range is 0.05 eV wide. Within that stretch it comes nearest at 7.37 eV, where ε is −0.72 + 6.3i along a, 0.71 + 6.6i along b and −0.35 + 6.4i along c."]}, "run_times": {"this_property": ["r²SCAN+rVV10 single point with independent-particle optics (8 atoms, 240 k-points, 120-point k-mesh for the optics, 153 bands, k·p interpolation between the k-points): 1.9 min on 4 vCPUs (AMD EPYC)."]}}